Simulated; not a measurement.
{"formula": "ScAlSe3", "space_group": "Ama2", "property": "electric field gradients and quadrupole couplings", "method": {"name": "r²SCAN+rVV10", "program": "dft", "known_error": "In our tests on 74 crystals, 83 quadrupole couplings of various elements lay typically 10% from the measured ones, and within 25% four times in five, though small ones can be far off."}, "notes": ["The gradients are for atoms at rest. Vzz is the tensor's principal value of largest size. A coupling is the size of eQVzz/h, for the isotope's tabulated quadrupole moment Q (Stone, IAEA, INDC(NDS)-0833, 2021). A site's number counts its element's sites in the structure's order.", "The remaining notes are on the crystal's structure and ground state.", "The gap in r²SCAN+rVV10 is typically 20 to 30% too narrow, by our tests."], "caution": "Some of these results are doubtful; see the notes after them.", "structure": {"cell": {"a": 3.863, "b": 21.444, "c": 6.375}, "sites": [["Sc", "4b", 0.25, 0.1714, 0], ["Al", "4b", 0.25, 0.3751, 0.0724], ["Se", "4b", 0.25, 0.0747, 0.7225], ["Se", "4b", 0.25, 0.2754, 0.2504], ["Se", "4b", 0.25, 0.3865, 0.7064]], "relaxed_in": "r²SCAN+rVV10", "starting_structure": "a calculated one from the Alexandria database"}, "values": {"sites": {"Sc": {"Vzz_1e21_V_per_m2": 1.02, "asymmetry": 0.75, "isotope": "45Sc", "quadrupole_coupling_size_MHz": 5.45, "highest_NQR_line_MHz": 1.1}, "Al": {"Vzz_1e21_V_per_m2": 1.03, "asymmetry": 0.7, "Vzz_axis": "at 86° to its shortest bond (to Se)", "isotope": "27Al", "quadrupole_coupling_size_MHz": 3.66, "highest_NQR_line_MHz": 1.02}, "Se1": {"Vzz_1e21_V_per_m2": 11.8, "asymmetry": 0.68}, "Se2": {"Vzz_1e21_V_per_m2": 8.16, "asymmetry": 0.85}, "Se3": {"Vzz_1e21_V_per_m2": 13.4, "asymmetry": 0.09}}}, "ground_state": {"method": "r²SCAN+rVV10", "program": "dft", "energy_above_hull_meV_per_atom": 25, "magnetic_order": "none"}, "notes_on_the_results": {"notes": ["By Löwdin's projections, Al's p orbital along the axis of Vzz holds 0.53 electrons, and the two across it 0.57 each on average. These counts move charge from anions to cations, so they compare only between sites with like neighbours, and to about 0.03 electron. In our tests an imbalance of under 0.2 electron followed the gradient poorly.", "Where the asymmetry is near 1, Vzz's sign and axis say little.", "The remaining notes are on the crystal's structure and ground state.", "The crystal lies 25 meV per atom above another structure of this formula, one built by analogy with a form of ScGaSe₃, in space group Pnma."]}, "run_times": {"this_property": ["r²SCAN+rVV10 single point with electric field gradients (10 atoms, 144 k-points): 41 s on 4 vCPUs (AMD EPYC).", "r²SCAN+rVV10 single point (10 atoms, 144 k-points): 46 s on 4 vCPUs (AMD EPYC).", "Together these used 5.8 vCPU-minutes."]}}